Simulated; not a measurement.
{"formula": "SrCaPdAg", "space_group": "Amm2", "property": "plasma frequency and Fermi velocity", "method": {"name": "r²SCAN", "program": "The DFT code and BoltzTraP2 26.3.1", "known_error": "In our tests on 28 metals, its plasma frequencies missed the measured ones by 13% in the median and were mostly too high, most of all in the magnets Fe and FeSn, at 1.7 and 2.6 times the measured."}, "notes": ["BoltzTraP2 interpolated the bands from 318 irreducible k-points. The sums over the Fermi surface are at 300 K, without spin–orbit coupling. The plasma frequency is Drude's, unscreened. All electrons are taken to have one mean free path λ, which isn't calculated. Correlations that make electrons heavier are left out."], "values": {"plasma_frequency_eV": 4.11, "rms_fermi_velocity_1e5_m_per_s": 6.14, "resistivity_times_mean_free_path_1e-16_ohm_m2": 19.7, "lowest_plasma_frequency_eV": 3.51, "highest_plasma_frequency_eV": 4.73, "resistivity_times_mean_free_path_along_best_axis_1e-16_ohm_m2": 16.3, "resistivity_times_mean_free_path_along_worst_axis_1e-16_ohm_m2": 26.0}, "structure": {"cell": {"a": 4.558, "b": 4.198, "c": 11.329}, "sites": [["Sr", "2a", 0, 0, 0], ["Ca", "2b", 0.5, 0, 0.2811], ["Pd", "2a", 0, 0, 0.72], ["Ag", "2b", 0.5, 0, 0.5769]], "relaxed_in": "r²SCAN", "starting_structure": "a calculated one from the Alexandria database"}, "ground_state": {"method": "r²SCAN", "program": "dft", "energy_above_hull_meV_per_atom": 22, "magnetic_order": "none"}, "notes_on_the_results": {"notes": ["The plasma frequency is 4.73 eV along a, 3.99 along b and 3.51 along c, with a root mean square of 4.11. On their own k-mesh, these sums have 0.47 states per eV and atom at the Fermi level.", "The resistivity times λ is 16.3 × 10⁻¹⁶ Ω m² along a, 18.9 along b and 26.0 along c, with a harmonic mean of 19.7."]}, "run_times": {"this_property": ["r²SCAN single point with band energies, 3 runs (4 atoms, 420 k-points): from 20 s (bands at 132 k-points) to 34 s (bands at 320 k-points) on 4 vCPUs (AMD EPYC), summing to 79 s.", "BoltzTraP2, band interpolation and Boltzmann transport, 2 runs (4 atoms, 2 bands): 6 s (132 irreducible k-points) and 7 s (318 irreducible k-points) on 4 vCPUs (Intel Xeon).", "Together these used 6.1 vCPU-minutes."]}}